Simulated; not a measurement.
{"series": "SiI2OH* → SiIOH* + I*, on the clean faces of conductors", "what_changes": "the face", "about": "These values are gathered from the members' own records, and the series may have further members that aren't given here. A pair of members is compared in the methods that have both. The methods disagree on it if two put it in opposite orders, each by more than any stated margin, and it's otherwise too close to tell if one is within that margin. Signs are counted likewise. A percentage is null where the mean size is within the margin. Agreement between methods doesn't show that they're right.", "quantities": [{"quantity": "the reaction's energy, in eV", "methods_and_checks": ["Plane-wave PAW DFT. rev-vdW-DF2 made the structures and vibrations, from starts that learned potentials proposed, and r²SCAN+rVV10, optB88-vdW and RPBE are single points on those structures. optB88-vdW is close kin to rev-vdW-DF2, so their agreement shows little, and RPBE has no dispersion, so it binds large fragments too weakly. A star marks what is adsorbed. Each fragment is alone in its cell on a clean face, where a film that grows is crowded and rough. Energies are electronic, with no zero-point energy unless they say so. Against 9 binding energies of H, O and small molecules on Ru, Rh and Ir, derived from measurements, the mean absolute error was 0.33 eV (29% of the mean size) in rev-vdW-DF2, 0.49 (43%) in r²SCAN+rVV10, 0.33 (29%) in optB88-vdW and 0.29 (25%) in RPBE. In rev-vdW-DF2, all of them were too strong. RPBE's error is mostly that of NH₃ and two alkanes, which it binds too weakly or not at all. In rev-vdW-DF2, 7 differences between them of over 0.2 eV (0.61 on average) were 25% off, and 100% had the right sign. So rev-vdW-DF2 missed our pass mark (0.2 eV and 25%, with differences under 50% off and 85% right in sign). Trends between faces are barely tested. No measured case had a halogen, a precursor or a large ligand, or was on Mo or a compound."], "members": [{"member": "CsCl-type RuSi(110)", "rev-vdW-DF2": 0.05, "r²SCAN+rVV10": 0.06, "optB88-vdW": 0.07, "RPBE": -0.1}, {"member": "Mo₃Si(110)", "rev-vdW-DF2": 0.1, "r²SCAN+rVV10": 0.07, "optB88-vdW": 0.12, "RPBE": 0.05}, {"member": "Mo₅Si₃(110)", "rev-vdW-DF2": -0.88, "r²SCAN+rVV10": -0.91, "optB88-vdW": -0.86, "RPBE": -0.91}, {"member": "hexagonal MoSi₂(10-11)", "note": "I* moves an atom of the slab by 0.85 Å, so it doesn't simply lie on the face as that was cut.", "rev-vdW-DF2": -0.66, "r²SCAN+rVV10": -0.76, "optB88-vdW": -0.57, "RPBE": -0.53}, {"member": "tetragonal MoSi₂(110)", "rev-vdW-DF2": 0.12, "r²SCAN+rVV10": 0.08, "optB88-vdW": 0.12, "RPBE": 0.02}, {"member": "tetragonal MoSi₂(112)", "rev-vdW-DF2": -0.26, "r²SCAN+rVV10": -0.34, "optB88-vdW": -0.34, "RPBE": -0.42}, {"member": "tetragonal WSi₂(112)", "rev-vdW-DF2": -0.32, "r²SCAN+rVV10": -0.39, "optB88-vdW": -0.4, "RPBE": -0.48}], "agreement": {"margin": 0.05, "all methods but RPBE": {"on_each_member's_sign": {"agree": 6, "disagree": 0, "too_close_to_tell": 1}, "on_each_pair's_order": {"agree": 17, "disagree": 0, "too_close_to_tell": 4}}, "all methods": {"on_each_member's_sign": {"agree": 4, "disagree": 1, "too_close_to_tell": 2}, "on_each_pair's_order": {"agree": 16, "disagree": 0, "too_close_to_tell": 5}}, "r²SCAN+rVV10 against rev-vdW-DF2": {"on_each_member's_sign": {"agree": 6, "disagree": 0, "too_close_to_tell": 1}, "on_each_pair's_order": {"agree": 17, "disagree": 0, "too_close_to_tell": 4}, "mean_difference": -0.0486, "mean_absolute_difference_as_percent_of_the_mean_size": 15.1, "mean_absolute_difference_in_changes_between_members_as_percent_of_their_mean_size": 9.6}, "optB88-vdW against rev-vdW-DF2": {"on_each_member's_sign": {"agree": 6, "disagree": 0, "too_close_to_tell": 1}, "on_each_pair's_order": {"agree": 18, "disagree": 0, "too_close_to_tell": 3}, "mean_difference": -0.00143, "mean_absolute_difference_as_percent_of_the_mean_size": 13.0, "mean_absolute_difference_in_changes_between_members_as_percent_of_their_mean_size": 14.9}, "RPBE against rev-vdW-DF2": {"on_each_member's_sign": {"agree": 4, "disagree": 0, "too_close_to_tell": 3}, "on_each_pair's_order": {"agree": 18, "disagree": 0, "too_close_to_tell": 3}, "mean_difference": -0.0743, "mean_absolute_difference_as_percent_of_the_mean_size": 32.6, "mean_absolute_difference_in_changes_between_members_as_percent_of_their_mean_size": 25.2}}}, {"quantity": "the barrier, as the rise from the reactants to the highest of them, the top and the products, in eV", "methods_and_checks": ["Plane-wave PAW DFT. rev-vdW-DF2 made the structures and vibrations, from starts that learned potentials proposed, and r²SCAN+rVV10, optB88-vdW and RPBE are single points on those structures. optB88-vdW is close kin to rev-vdW-DF2, so their agreement shows little, and RPBE has no dispersion, so it binds large fragments too weakly. A star marks what is adsorbed. Each fragment is alone in its cell on a clean face, where a film that grows is crowded and rough. Energies are electronic, with no zero-point energy unless they say so. Against 15 barriers of small molecules on Ru, Rh, Ir and NiAl, derived from measurements (three are those of functionals that match molecular beams, one of them RPBE), the mean absolute error was 0.41 eV (46% of the mean size) in rev-vdW-DF2, 0.50 (55%) in r²SCAN+rVV10, 0.35 (39%) in optB88-vdW and 0.16 (18%) in RPBE. On average rev-vdW-DF2 put the 7 from the gas 0.56 eV (77%) too low, the 5 splittings on the surface 0.29 eV (31%) too low and the 3 recombinations 0.28 eV (22%) too high. In rev-vdW-DF2, 29 differences between them of over 0.2 eV (0.87 on average) were 58% off, and 86% had the right sign. So rev-vdW-DF2 missed our pass mark (0.2 eV and 25%, with differences under 50% off and 85% right in sign). RPBE met it. Trends between faces are barely tested. No measured case had a halogen, a precursor or a large ligand, or was on Mo or a silicide."], "members": [{"member": "CsCl-type RuSi(110)", "rev-vdW-DF2": 0.16, "r²SCAN+rVV10": 0.18, "optB88-vdW": 0.18, "RPBE": 0.2}, {"member": "Mo₃Si(110)", "rev-vdW-DF2": 0.17, "r²SCAN+rVV10": 0.16, "optB88-vdW": 0.17, "RPBE": 0.18}, {"member": "Mo₅Si₃(110)", "rev-vdW-DF2": 0.29, "r²SCAN+rVV10": 0.33, "optB88-vdW": 0.32, "RPBE": 0.34}, {"member": "hexagonal MoSi₂(10-11)", "note": "I* moves an atom of the slab by 0.85 Å, so it doesn't simply lie on the face as that was cut. ", "rev-vdW-DF2": 0.13, "r²SCAN+rVV10": 0.15, "optB88-vdW": 0.13, "RPBE": 0.13}, {"member": "tetragonal MoSi₂(110)", "rev-vdW-DF2": 0.12, "r²SCAN+rVV10": 0.09, "optB88-vdW": 0.12, "RPBE": 0.11}, {"member": "tetragonal MoSi₂(112)", "rev-vdW-DF2": 0.14, "r²SCAN+rVV10": 0.17, "optB88-vdW": 0.1, "RPBE": 0.12}, {"member": "tetragonal WSi₂(112)", "note": "On a rigid slab the saddle has no imaginary mode, so its lowest one is left out of the rates.", "rev-vdW-DF2": 0.02, "r²SCAN+rVV10": 0.03, "optB88-vdW": 0.01, "RPBE": 0.02}], "agreement": {"margin": 0.05, "all methods but RPBE": {"on_each_member's_sign": {"agree": 6, "disagree": 0, "too_close_to_tell": 1}, "on_each_pair's_order": {"agree": 11, "disagree": 0, "too_close_to_tell": 10}}, "all methods": {"on_each_member's_sign": {"agree": 6, "disagree": 0, "too_close_to_tell": 1}, "on_each_pair's_order": {"agree": 11, "disagree": 0, "too_close_to_tell": 10}}, "r²SCAN+rVV10 against rev-vdW-DF2": {"on_each_member's_sign": {"agree": 6, "disagree": 0, "too_close_to_tell": 1}, "on_each_pair's_order": {"agree": 11, "disagree": 0, "too_close_to_tell": 10}, "mean_difference": 0.0114, "mean_absolute_difference_as_percent_of_the_mean_size": 15.5, "mean_absolute_difference_in_changes_between_members_as_percent_of_their_mean_size": 31.9}, "optB88-vdW against rev-vdW-DF2": {"on_each_member's_sign": {"agree": 6, "disagree": 0, "too_close_to_tell": 1}, "on_each_pair's_order": {"agree": 11, "disagree": 0, "too_close_to_tell": 10}, "mean_difference": 0.0, "mean_absolute_difference_as_percent_of_the_mean_size": 9.7, "mean_absolute_difference_in_changes_between_members_as_percent_of_their_mean_size": 28.7}, "RPBE against rev-vdW-DF2": {"on_each_member's_sign": {"agree": 6, "disagree": 0, "too_close_to_tell": 1}, "on_each_pair's_order": {"agree": 11, "disagree": 0, "too_close_to_tell": 10}, "mean_difference": 0.01, "mean_absolute_difference_as_percent_of_the_mean_size": 12.6, "mean_absolute_difference_in_changes_between_members_as_percent_of_their_mean_size": 34.0}}}]}